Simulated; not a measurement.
{"material": "amorphous Hf₆₁Ta₃₃Nb₆ oxide", "family": "amorphous high-κ oxides", "design": {"base": "Hf", "second": "Nb", "second_percent": 6, "third": "Ta", "third_percent": 33, "fourth": null, "fourth_percent": 0, "nitrogen": 0}, "nominal_atomic_percent": {"Hf": 19.09, "Nb": 1.88, "O": 68.7, "Ta": 10.33}, "method": "One cell of this glass, which learned potentials quenched from the melt and DFT then relaxed. One cell's values scatter about the glass's. Springs kept the hot anions from pairing. So fast a quench leaves more disorder than a real glass has, and the composition may really crystallise or unmix. VASP then calculated the cells in r²SCAN+rVV10 at one k-point, without spin. A cell counts as relaxed if no force is over 0.15 eV/Å. A learned potential proposes how the ions follow a strain or a field, and directions in which it slides are pinned. That can leave one cell's modulus a fifth too high. The moduli are Voigt's averages, an upper bound. Neighbours are counted within 1.32 times the cation's usual distance to its three nearest anions, and their means are over the cations. The mean bond length averages each kind of bond's median. The formation energy is from the elements' crystals and molecules, whose runs had their own cutoff and k-meshes, with no correction. The electrons' responses are plain r²SCAN's. The spectrum is of independent electrons on a finer mesh, with the empty bands raised by HSE06's shift. Tauc's line is fitted where α is 30,000 to 200,000 per cm, and no gap is given where it ends well below the cells' lowest transitions. The index is at 633 nm, from ε∞ in a finite field, with that spectrum's dispersion.", "check_against_measurements": {"summary": "Against measurements on dense films and bulk glasses of oxides and oxynitrides, this method's mean error, and its root-mean-square error in a change, were: density 1% low and 5% (45 cases); Young's modulus 18% low and 21% (29 cases); index 1% high and 3% (34 cases); dielectric constant κ 3% low and 37% (76 cases); Tauc gap 13% low and 23% (31 cases, and 1 with no value). Over amorphous materials of all sorts, they were 1% high and 2% for 50 bond lengths, and 1% high and 13% for 53 coordination numbers. No formation energy or thermal conductivity was compared.", "properties": {"density": {"bar": "met", "least_change_taken_as_resolved": "12%"}, "Young's modulus": {"bar": "missed, with an error in a change of 21% (23% among films), against a bar of 11% and 64% for predicting no change", "least_change_taken_as_resolved": "26%"}, "refractive index": {"bar": "missed, with an error in a change of 4.1% among films, against a bar of 3.5% and 19% for predicting no change", "least_change_taken_as_resolved": "7%"}, "dielectric constant κ": {"bar": "missed, with an error in a change of 37% (45% among films), against a bar of 15% and 90% for predicting no change", "least_change_taken_as_resolved": "57%"}, "Tauc gap": {"bar": "missed, with an error in a change of 23%, against a bar of 9% and 39% for predicting no change", "least_change_taken_as_resolved": "26%"}, "mean bond length": {"bar": "missed, with an error in a change of 2.7% among films, against a bar of 2% and 22% for predicting no change", "least_change_taken_as_resolved": "4%"}, "mean coordination number": {"bar": "missed, with an error in a change of 13% (15% among films), against a bar of 10% and 69% for predicting no change", "least_change_taken_as_resolved": "17%"}}}, "atoms_in_the_cell": {"Hf": 19, "Nb": 2, "O": 68, "Ta": 10}, "density_g_per_cm3": 9.084, "youngs_modulus_gpa": 149.281, "mean_coordination": 6.452, "mean_bond_length_angstrom": 2.076, "formation_energy_ev_per_atom": -3.432, "bulk_modulus_gpa": 147.666, "shear_modulus_gpa": 56.057, "failures": [], "structure_from_the_learned_potential": {"cubic_cell_side_angstrom": 10.651, "positions_angstrom": {"Hf": [[4.131, 5.291, 4.061], [6.679, 6.165, 6.044], [7.798, 9.052, 7.348], [5.474, 3.103, 1.429], [10.274, 0.054, 4.084], [1.234, 7.995, 2.76], [8.108, 5.061, 8.749], [7.321, 1.528, 9.534], [10.087, 7.539, 5.428], [10.208, 0.989, 0.716], [6.262, 0.165, 4.337], [2.763, 0.108, 1.793], [8.216, 2.432, 2.76], [4.295, 4.123, 9.016], [10.503, 0.4, 7.578], [2.227, 8.648, 9.604], [2.804, 9.302, 5.733], [0.861, 3.201, 8.728], [8.092, 9.147, 2.011]], "Nb": [[2.354, 2.048, 5.245], [5.536, 7.058, 8.72]], "O": [[5.446, 0.556, 9.177], [2.941, 5.954, 5.581], [4.74, 1.257, 5.257], [8.21, 3.21, 9.211], [3.825, 6.103, 8.625], [7.126, 4.246, 1.914], [9.697, 9.788, 0.995], [3.64, 3.494, 5.417], [1.334, 0.159, 5.595], [6.279, 1.705, 2.543], [9.655, 4.071, 2.019], [3.831, 4.42, 0.325], [9.791, 9.15, 6.761], [10.117, 2.596, 7.308], [1.677, 4.195, 2.611], [2.68, 1.415, 3.587], [3.901, 1.785, 1.274], [5.387, 6.892, 4.505], [2.782, 2.569, 9.659], [1.058, 4.088, 0.061], [2.588, 8.077, 7.44], [6.989, 2.259, 7.226], [4.496, 2.502, 7.7], [0.433, 6.671, 1.48], [10.609, 6.097, 4.018], [4.496, 9.619, 1.683], [4.286, 8.145, 9.874], [8.42, 1.872, 0.747], [10.205, 4.849, 8.822], [6.381, 5.824, 10.086], [8.514, 0.12, 8.399], [9.431, 0.958, 5.697], [10.619, 1.493, 9.47], [5.923, 4.974, 7.786], [3.362, 10.484, 10.166], [9.827, 8.761, 3.628], [5.779, 2.939, 10.094], [9.08, 3.499, 4.424], [8.21, 0.215, 3.324], [0.373, 6.359, 6.77], [1.943, 8.892, 0.961], [6.558, 9.02, 3.433], [10.178, 1.592, 2.782], [7.103, 2.142, 4.837], [6.835, 10.08, 6.037], [3.638, 10.421, 7.223], [6.492, 8.821, 9.077], [2.305, 4.41, 7.944], [6.35, 8.091, 1.088], [8.289, 7.098, 2.273], [1.315, 10.049, 3.01], [1.368, 8.187, 4.887], [0.942, 3.138, 4.93], [5.848, 4.493, 5.03], [4.063, 3.83, 2.683], [5.448, 7.551, 6.937], [8.094, 7.475, 5.559], [3.156, 7.183, 2.995], [8.25, 4.643, 6.629], [4.203, 9.395, 4.292], [1.903, 1.749, 7.433], [1.137, 9.971, 8.685], [7.617, 6.953, 7.96], [5.395, 6.142, 2.236], [6.994, 10.468, 0.497], [1.483, 1.557, 1.079], [8.791, 5.962, 10.592], [1.157, 6.899, 9.523]], "Ta": [[4.998, 8.014, 2.877], [0.074, 5.748, 10.573], [2.166, 6.204, 7.216], [0.013, 4.321, 3.513], [7.115, 6.097, 1.277], [5.396, 9.717, 10.48], [3.49, 1.017, 8.562], [2.571, 3.255, 1.192], [8.6, 2.76, 6.195], [5.501, 2.788, 5.985]]}}, "structure_relaxed_by_dft": {"cubic_cell_side_angstrom": 10.578, "positions_angstrom": {"Hf": [[3.991, 5.244, 3.951], [6.548, 6.116, 5.932], [7.721, 8.989, 7.248], [5.486, 3.01, 1.373], [10.222, 0.054, 4.085], [1.201, 7.992, 2.745], [8.154, 5.04, 8.655], [7.309, 1.494, 9.435], [9.997, 7.479, 5.415], [10.15, 0.987, 0.759], [6.077, 0.19, 4.312], [2.768, 0.104, 1.776], [8.099, 2.305, 2.811], [4.317, 4.059, 8.937], [10.46, 0.41, 7.547], [2.169, 8.513, 9.575], [2.812, 9.183, 5.722], [0.898, 3.18, 8.737], [8.076, 9.022, 2.072]], "Nb": [[2.423, 2.021, 5.219], [5.478, 7.047, 8.69]], "O": [[5.427, 0.535, 9.081], [2.897, 5.993, 5.548], [4.662, 1.352, 5.284], [8.137, 3.228, 9.207], [3.809, 6.038, 8.573], [7.149, 4.143, 1.894], [9.629, 9.716, 1.019], [3.615, 3.573, 5.349], [1.38, 0.15, 5.555], [6.184, 1.584, 2.57], [9.886, 4.337, 1.765], [3.912, 4.344, 0.354], [9.723, 9.133, 6.637], [10.049, 2.655, 7.31], [1.84, 4.333, 2.699], [2.693, 1.449, 3.528], [3.928, 1.715, 1.208], [5.276, 6.881, 4.442], [2.804, 2.542, 9.624], [1.206, 4.086, 0.097], [2.551, 8.01, 7.456], [7.015, 2.233, 7.176], [4.425, 2.45, 7.619], [0.221, 6.875, 1.461], [0.021, 6.057, 3.999], [4.5, 9.554, 1.668], [4.252, 8.079, 9.861], [8.357, 1.87, 0.784], [10.17, 4.821, 8.886], [6.252, 5.63, 9.876], [8.469, 0.106, 8.323], [9.414, 1.013, 5.665], [10.534, 1.491, 9.45], [5.707, 4.656, 7.375], [3.328, 10.392, 10.096], [9.715, 8.69, 3.596], [5.755, 2.856, 9.966], [9.019, 3.533, 4.292], [8.168, 0.206, 3.351], [0.321, 6.314, 6.779], [1.964, 8.853, 0.995], [6.486, 8.981, 3.392], [10.105, 1.661, 2.798], [7.044, 2.183, 4.804], [6.744, 10.053, 6.003], [3.599, 10.324, 7.168], [6.458, 8.778, 8.992], [2.318, 4.328, 7.851], [6.34, 7.98, 1.041], [8.138, 6.93, 2.38], [1.262, 10.035, 2.975], [1.305, 8.181, 4.866], [0.976, 3.096, 4.878], [5.823, 4.505, 4.793], [4.122, 3.689, 2.676], [5.317, 7.47, 6.883], [7.992, 7.464, 5.558], [3.105, 7.141, 2.947], [8.21, 4.661, 6.54], [4.163, 9.415, 4.237], [1.835, 1.682, 7.449], [1.019, 9.812, 8.679], [7.44, 6.843, 7.89], [5.309, 6.048, 2.169], [6.963, 10.396, 0.513], [1.489, 1.578, 1.116], [8.65, 5.992, 10.508], [1.199, 6.746, 9.593]], "Ta": [[4.967, 7.925, 2.806], [0.009, 5.627, 0.125], [2.137, 6.14, 7.208], [0.068, 4.306, 3.456], [7.059, 5.988, 1.242], [5.371, 9.67, 10.411], [3.473, 1.002, 8.515], [2.628, 3.237, 1.251], [8.583, 2.774, 6.132], [5.505, 2.941, 5.977]]}}, "run_times": ["melt and quench on the learned potential PET-MAD-S 1.6 (with VASP's single points, to correct its pressure), 6 runs (99 atoms): 6,004 to 7,838 s each on 4 vCPUs (AMD EPYC).", "r²SCAN+rVV10 relaxation in VASP, 6 runs (99 atoms): 452 to 910 s each on 16 vCPUs (AMD EPYC, Intel Xeon).", "r²SCAN response to a field in VASP, 4 runs (99 atoms): 1,247 to 2,970 s each on 16 vCPUs (AMD EPYC, Intel Xeon).", "r²SCAN+rVV10 force constants in VASP, 4 runs (99 atoms): 488 to 1,282 s each on 16 vCPUs (AMD EPYC, Intel Xeon).", "r²SCAN+rVV10 elastic constants in VASP, 6 runs (99 atoms): 674 to 1,789 s each on 16 vCPUs (AMD EPYC, Intel Xeon).", "HSE06 levels in VASP, 4 runs (99 atoms): 190 to 374 s each on 16 vCPUs (Intel Xeon).", "r²SCAN optical spectrum in VASP, 4 runs (99 atoms): 549 to 845 s each on 16 vCPUs (AMD EPYC, Intel Xeon)."]}